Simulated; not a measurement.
{"film": "amorphous InGaZnO₄ (cooled at 270 K/ps)", "defect": "one added H", "series": "Added H atoms in amorphous InGaZnO₄ (cooled at 270 K/ps), from site to site", "method": "Plane-wave PAW DFT in our DFT code, at the one k-point (¼, ¼, ¼) and at the film's own fixed lattice. r²SCAN found the structures, with the middle of a smooth cutoff at 330 eV in the searches and then at 540 eV. HSE06, DD-PBE0 and HISS are single points at those structures, at 510 eV. DD-PBE0 has 1/ε∞ = 0.279 of exact exchange, by the film's calculated ε∞, and HISS is a double range-separated hybrid. An even number of electrons was relaxed without spin, and then tested for a lower magnetic state in r²SCAN, but in the hybrids only at saddles with a narrow gap. \"HSE06, relaxed\" is no single point, but has each structure converged again in HSE06. At each charge DFT relaxed starting structures about the site, and for a full shell that stayed there a learned potential proposed more. The lowest form at the site was taken, which needn't be the lowest in the cell. Where hops were searched, it then settled, step by step, into any lower minimum that it reaches with its electrons kept, either over less than 0.2 eV or, if that minimum is no hop away, by a way no higher than its lowest hop. Values are for the settled form unless they say otherwise. H was searched throughout one sphere, of radius 3.5 Å about an O, so its forms lie at different places. At +1 it's a hydroxyl. At −1 it was searched as H⁻ on metal, and separately as a hydroxyl beside two electrons that metals trap within 4.2 Å of the H, and a level takes the lower of those in each method unless it says otherwise. That second search mostly began by drawing two metals together as the O between them made way. It had no learned potential, hops or settling, so how fast its form arises is unknown, and charge 0 wasn't started from it. A hop moves an O or H by over 1.5 Å to another site, or changes what an H is bonded to. It keeps any trapped electrons at every minimum and saddle on its way, and in r²SCAN has a barrier back of at least 0.15 eV. Its barrier is r²SCAN's highest saddle over the start, with no zero-point energy or correction for images. Where it has several, those within 0.1 eV of that one were tested too, and some lower ones, as where its prefactor is large. Its rate adds the waiting time over any of them that lengthens the wait by a quarter or more in some method. An untested one may still be the slowest. A rate is along that one way, and counts no time in any minimum but the start. A hop's end may fall further. A single hop may be undone, so these aren't the activation energies of diffusion. Climbing-image nudged elastic bands (NEBs) ran towards the likeliest neighbouring minima. A saddle was sought at each hump, and any that converged was relaxed down both sides, until saddles, or NEBs with no hump, joined the two ends, or a few rounds had run. The lowest hops found are given, with each sort of end in turn. Rates are from harmonic transition-state theory with quantum modes and no thermal expansion, times Skodje and Truhlar's tunnelling factor for a parabolic barrier. A prefactor is one saddle's rate divided by exp(−barrier/kT), so it includes the zero-point energy, which the barrier leaves out. Every method's rate has r²SCAN's prefactor, in which any other mode within 15 cm⁻¹ of zero counts as 15. The modes are the whole cell's, at the lower cutoff. Structures and charges are r²SCAN's. In, Ga and Zn count as bonded to O within 2.65, 2.35 and 2.5 Å, and to H within 2.45, 2.2 and 2.25. A bond to O is broken or made if it passes that by 0.15 Å on both sides. Coordinates are in Å from the O, the vacant site, the H or the middle of two H.", "film's_making": "The film is modelled by 8 cubic, periodic and stoichiometric cells of 168 atoms, with no surface and no hydrogen of their own. A learned potential cooled each from a melt, at 270 K/ps from 1,900 to 700 K, at no pressure. r²SCAN relaxed the cells to zero pressure, though a cube keeps a shear stress of about 1 GPa, and aged them: it put a vacancy (neutral, and +2) or a proton at each O, or a hydride beside each metal atom, relaxed, undid that and relaxed again, and kept any form that was over 0.04 eV lower with no O–O or metal–metal bond. A wider search can still find lower ones. A sputtered or ALD film isn't made so, and its structure may differ.", "known_errors": "At 34 sites r²SCAN's search was repeated with twice the effort and another seed. Of their 50 lowest barriers, 37 stayed within 0.05 eV. The rest moved by a median of 24%, and three several-fold, mostly as the defect began in another form. At the full cutoff and with opposite finite differences, 12 hops' r²SCAN prefactors moved by 0.08 of a decade (root mean square; 20%), but the harmonic approximation itself wasn't tested. Converged again in cells eight times as large, in r²SCAN at the lower cutoff, 61 barriers moved by 0.10 eV (root mean square; 12% of their mean), and most where the defect rearranges the film widely. Nine more had saddles whose filled level lay over r²SCAN's conduction edge or within 0.3 eV of it, and at least four of those ionised. Even with their electrons kept at the defect, the nine fell by 25% on average (17% in HSE06 at those structures), and two by over 75%. At the same structures, 31 r²SCAN barriers differed in VASP by 0.05 eV (root mean square; 6%). Against the RPA at the same structures, 36 barriers of defects with H were on average 12% lower in r²SCAN, and 7 to 8% in HSE06 and DD-PBE0, while HISS's scattered by 12%. For 24 of bare vacancies, the root mean square difference was 5% in HSE06 and DD-PBE0, 10% in r²SCAN and 14% in HISS. ", "lab_check": "We found no measurement of single hops in a film, or of H⁻'s, so only H⁺'s long-range diffusion was tested. For H⁺ in crystalline In₂O₃, HSE06's diffusivity at 450 °C was 6 times the measured one, within our bar of 30 times, but its activation energy was 44% (0.21 eV) too high, which misses our bar of 25%. In amorphous InGaZnO₄, HSE06's diffusivity (a geometric mean of eight cells) was off from four measured ones by a factor of 12 (from the logarithms' root mean square), within the bar of 30, being about 12 times too low at 100 °C and 19 times too high at 400. Its activation energy was 54% (0.44 eV) over the slope through those four, which misses the bar of 25%, and the other methods' were 46 to 68% over. The search was widened after the first comparison, in which HSE06 had a factor of 14 and 61%. The four are from one study, by way of a later paper's figure, of films rich in H whose ratio we took to be 1:1:1, and don't lie on one line: deuterium's slope up to 200 °C is 0.89 eV, and H's from 300 °C is 1.29. In crystalline ZnO, where we set no bar as measured slopes disagree, HSE06's diffusivity at 300 °C was about 85 times two measured ones, which traps may lower. Models of films' anneals and transistors' drift that were built on like calculations have missed their tests against measurements.", "cell": {"atoms": "In24 Ga24 Zn24 O96", "side_Å": 13.05, "film's_density_g/cm³": 5.75}, "site": "cell 2, site 153, an O that was chosen at random, apart from its cell's others", "charges": [{"charge": "+1", "start": {"hydrogen_is": "a hydroxyl", "hydrogen": [{"nearest_O_Å": 1.03, "next_O_Å": 1.47, "between_those_O_Å": 2.49, "nearest_O's_metals": "Zn at 1.98 Å (4 O), Zn at 1.99 Å (5 O), In at 2.13 Å (5 O)", "Bader_charge_e": 0.63}]}, "search": "32 relaxations at neighbouring places, 53 NEBs and 64 saddles", "hops": [{"hop": "the proton moves to another O", "saddles_on_the_way": 2, "at_the_highest": "a rearrangement on the way", "H_moves_Å": [2.95], "film's_change": {"furthest_move": "O by 1.74 Å", "move_over_0.5_Å": "2 O and 2 Zn", "bonds_broken": "1 In–O", "bonds_made": "2 Zn–O"}, "saddle": {"its_unstable_mode_moves_most": "H", "hydrogen": [{"nearest_O_Å": 0.973, "next_O_Å": 1.83, "between_those_O_Å": 2.58, "nearest_O's_metals": "Ga at 1.81 Å (4 O), Zn at 2.04 Å (5 O)", "Bader_charge_e": 0.57}], "atoms_within_3.5_Å_of_the_moving_H_xyz": "H 0.00 0.00 0.00; O 0.04 0.89 -0.40; O -0.02 -0.55 1.74; Zn -0.21 1.34 1.58; Ga 0.21 0.44 -2.15; O 0.22 -1.40 -2.14; Ga -1.81 -1.02 1.59; In 1.63 -1.66 1.32; O -2.36 0.76 1.48; O -1.89 -2.19 0.16; Ga -0.86 -2.63 -1.35; O 3.11 -0.53 0.22; O 2.15 1.32 1.93; O -3.00 0.21 -1.71", "imaginary_wavenumber_cm⁻¹": 53}, "end": {"hydrogen_is": "a hydroxyl", "hydrogen": [{"nearest_O_Å": 0.974, "next_O_Å": 2.0, "between_those_O_Å": 2.74, "nearest_O's_metals": "Ga at 1.84 Å (4 O), Zn at 2.01 Å (4 O), Zn at 2.34 Å (5 O)", "Bader_charge_e": 0.61}]}, "end_over_the_start_eV": {"r²SCAN": 0.58, "HSE06": 0.55, "DD-PBE0": 0.54, "HISS": 0.49, "HSE06, relaxed": 0.58}, "barrier_eV": {"r²SCAN": 0.95, "HSE06": 0.95, "DD-PBE0": 0.94, "HISS": 0.94, "HSE06, relaxed": 0.96}, "barrier's_range_across_methods": {"eV": 0.02, "percent_of_their_mean": 2}, "zero-point_change_eV": 0.02, "rates": {"100 °C": {"prefactor_THz": 3.4, "log10_of_the_rate_per_second": {"r²SCAN": -0.3, "HSE06": -0.3, "DD-PBE0": -0.2, "HISS": -0.1, "HSE06, relaxed": -0.4}, "range_in_decades": 0.2, "H's_rate_over_D's": 0.8}, "250 °C": {"prefactor_THz": 4.9, "log10_of_the_rate_per_second": {"r²SCAN": 3.6, "HSE06": 3.6, "DD-PBE0": 3.6, "HISS": 3.6, "HSE06, relaxed": 3.5}, "range_in_decades": 0.2, "H's_rate_over_D's": 0.8}, "400 °C": {"prefactor_THz": 6.2, "log10_of_the_rate_per_second": {"r²SCAN": 5.7, "HSE06": 5.7, "DD-PBE0": 5.7, "HISS": 5.8, "HSE06, relaxed": 5.6}, "range_in_decades": 0.1, "H's_rate_over_D's": 0.8}}}, {"hop": "the proton moves to another O", "saddles_on_the_way": 3, "H_moves_Å": [3.51], "film's_change": {"furthest_move": "O by 1.74 Å", "move_over_0.5_Å": "5 O, 4 Zn and 1 In", "bonds_broken": "3 In–O and 3 Zn–O", "bonds_made": "2 In–O and 2 Zn–O"}, "saddle": {"its_unstable_mode_moves_most": "H", "hydrogen": [{"nearest_O_Å": 1.106, "next_O_Å": 1.35, "between_those_O_Å": 2.43, "nearest_O's_metals": "Ga at 1.89 Å (4 O), Ga at 1.90 Å (4 O), In at 2.50 Å (6 O)", "Bader_charge_e": 0.62}], "atoms_within_3.5_Å_of_the_moving_H_xyz": "H 0.00 0.00 0.00; O 1.00 -0.37 0.29; O -1.32 0.29 0.00; Ga 1.60 1.23 1.12; In -0.76 -1.63 1.52; Ga -1.80 0.28 -1.74; O 0.13 1.34 2.21; Ga 1.57 -2.00 -0.47; O -0.24 0.72 -2.69; Zn -2.04 1.25 1.54; O 1.84 2.42 -0.27; O 0.31 -3.02 0.43; O -1.95 -1.53 -2.03; O -2.16 -0.47 2.44; In 0.60 2.59 -2.01; O 1.26 -2.13 -2.23", "imaginary_wavenumber_cm⁻¹": 207}, "end": {"hydrogen_is": "a hydroxyl", "hydrogen": [{"nearest_O_Å": 0.988, "next_O_Å": 1.84, "between_those_O_Å": 2.79, "nearest_O's_metals": "Ga at 1.92 Å (4 O), In at 2.19 Å (6 O)", "Bader_charge_e": 0.62}]}, "end_over_the_start_eV": {"r²SCAN": 0.72, "HSE06": 0.78, "DD-PBE0": 0.77, "HISS": 0.73, "HSE06, relaxed": 0.79}, "barrier_eV": {"r²SCAN": 1.17, "HSE06": 1.23, "DD-PBE0": 1.24, "HISS": 1.31, "HSE06, relaxed": 1.25}, "barrier's_range_across_methods": {"eV": 0.13, "percent_of_their_mean": 11}, "zero-point_change_eV": -0.08, "other_saddles_that_slow_it": [{"over_r²SCAN's_highest_eV": {"r²SCAN": -0.09, "HSE06": -0.06, "DD-PBE0": -0.05, "HISS": -0.06}, "imaginary_wavenumber_cm⁻¹": 131, "zero-point_change_eV": -0.06, "prefactor_THz": {"100 °C": 14.0, "250 °C": 9.2, "400 °C": 7.4}}], "rates": {"100 °C": {"prefactor_THz": 42.0, "log10_of_the_rate_per_second": {"r²SCAN": -2.3, "HSE06": -3.1, "DD-PBE0": -3.4, "HISS": -4.2, "HSE06, relaxed": -3.5}, "range_in_decades": 1.9, "H's_rate_over_D's": 1.7}, "250 °C": {"prefactor_THz": 26.0, "log10_of_the_rate_per_second": {"r²SCAN": 1.9, "HSE06": 1.3, "DD-PBE0": 1.2, "HISS": 0.6, "HSE06, relaxed": 1.1}, "range_in_decades": 1.3, "H's_rate_over_D's": 1.4}, "400 °C": {"prefactor_THz": 20.0, "log10_of_the_rate_per_second": {"r²SCAN": 4.3, "HSE06": 3.8, "DD-PBE0": 3.7, "HISS": 3.2, "HSE06, relaxed": 3.6}, "range_in_decades": 1.1, "H's_rate_over_D's": 1.3}}, "notes": ["Its rates, and H's over D's (in r²SCAN), count the other saddle given too, while the barrier and the prefactor beside them are those of r²SCAN's highest alone. A height over it is from single points at both saddles, as the search left them, with spin tested only at a narrow gap. Relaxed HSE06 takes HSE06's."]}, {"hop": "the proton moves to another O", "saddles_on_the_way": 2, "H_moves_Å": [2.2], "film's_change": {"furthest_move": "O by 1.24 Å", "move_over_0.5_Å": "2 O, 5 Zn and 1 In", "bonds_broken": "2 In–O and 4 Zn–O", "bonds_made": "2 In–O and 3 Zn–O"}, "saddle": {"its_unstable_mode_moves_most": "H", "hydrogen": [{"nearest_O_Å": 1.23, "next_O_Å": 1.27, "between_those_O_Å": 2.5, "nearest_O's_metals": "Zn at 1.92 Å (4 O), Zn at 2.06 Å (4 O), In at 2.43 Å (6 O)", "Bader_charge_e": 0.6}], "atoms_within_3.5_Å_of_the_moving_H_xyz": "H 0.00 0.00 0.00; O -0.72 -0.14 -0.99; O 0.77 0.31 0.97; Zn 0.03 1.76 -1.18; Zn -2.39 -0.30 -0.04; Zn 0.19 -0.93 2.38; O 1.65 0.86 -1.81; O -1.85 -0.86 1.72; Ga 0.95 2.00 1.84; O -0.16 2.99 0.34; In 2.93 0.72 -0.13; In 1.44 -1.28 -2.33; O 2.69 -1.39 -0.63; O -0.78 -3.25 -0.27; O 1.05 -2.69 1.86", "imaginary_wavenumber_cm⁻¹": 1155}, "end": {"hydrogen_is": "a hydroxyl", "hydrogen": [{"nearest_O_Å": 0.977, "next_O_Å": 2.06, "between_those_O_Å": 3.04, "nearest_O's_metals": "Ga at 1.94 Å (5 O), Zn at 2.00 Å (4 O), In at 2.59 Å (6 O)", "Bader_charge_e": 0.59}]}, "end_over_the_start_eV": {"r²SCAN": 0.82, "HSE06": 0.82, "DD-PBE0": 0.79, "HISS": 0.66, "HSE06, relaxed": 0.85}, "barrier_eV": {"r²SCAN": 1.3, "HSE06": 1.36, "DD-PBE0": 1.35, "HISS": 1.29, "HSE06, relaxed": 1.38}, "barrier's_range_across_methods": {"eV": 0.09, "percent_of_their_mean": 7}, "zero-point_change_eV": -0.07, "rates": {"100 °C": {"prefactor_THz": 24.0, "log10_of_the_rate_per_second": {"r²SCAN": -4.1, "HSE06": -4.9, "DD-PBE0": -4.8, "HISS": -4.1, "HSE06, relaxed": -5.3}, "range_in_decades": 1.2, "H's_rate_over_D's": 5.2}, "250 °C": {"prefactor_THz": 7.8, "log10_of_the_rate_per_second": {"r²SCAN": 0.4, "HSE06": -0.2, "DD-PBE0": -0.1, "HISS": 0.4, "HSE06, relaxed": -0.4}, "range_in_decades": 0.9, "H's_rate_over_D's": 2.8}, "400 °C": {"prefactor_THz": 4.7, "log10_of_the_rate_per_second": {"r²SCAN": 3.0, "HSE06": 2.5, "DD-PBE0": 2.6, "HISS": 3.0, "HSE06, relaxed": 2.3}, "range_in_decades": 0.7, "H's_rate_over_D's": 2.2}}}]}, {"charge": "−1", "start": {"hydrogen_is": "H on metal", "hydrogen": [{"nearest_O_Å": 2.648, "its_metals": "Zn at 1.59 Å (3 O), Zn at 2.02 Å (4 O)", "Bader_charge_e": -0.43}]}, "search": "22 relaxations at neighbouring places, 14 NEBs and 22 saddles", "ionising": "It can give electrons to the conduction band, as it becomes a hydroxyl. In r²SCAN the lowest such way found has its top 1.09 eV over the start. That is only an upper bound, and has no rate, since the band lies well over its true edge at this k-point.", "hops": [{"hop": "H moves among the metals", "saddles_on_the_way": 1, "H_moves_Å": [2.37], "film's_change": {"furthest_move": "O by 1.36 Å", "move_over_0.5_Å": "2 O, 2 Zn and 1 Ga", "bonds_broken": "1 In–O, 1 Ga–O and 2 Zn–O", "bonds_made": "2 Zn–O"}, "saddle": {"its_unstable_mode_moves_most": "H", "hydrogen": [{"nearest_O_Å": 2.456, "its_metals": "Zn at 1.69 Å (4 O)", "Bader_charge_e": -0.45}], "atoms_within_3.5_Å_of_the_moving_H_xyz": "H 0.00 0.00 0.00; Zn -1.64 -0.20 -0.34; O -1.51 1.88 0.47; Ga 0.09 2.43 -0.36; Zn 2.43 0.21 -0.68; O -0.96 -0.80 -2.20; Ga 1.36 -0.73 2.35; O 0.51 -2.24 1.71; O 2.60 -0.59 1.04; O 1.93 2.18 -0.11; Zn -1.42 1.12 2.33; Zn 0.18 0.61 -2.89; O 0.27 0.58 2.94; O -0.26 2.31 -2.14; Zn 0.18 -2.32 -2.23; O -2.83 -1.68 0.49; O 2.25 0.90 -2.45; O 1.81 -2.70 -1.17", "imaginary_wavenumber_cm⁻¹": 94}, "end": {"hydrogen_is": "H on metal", "hydrogen": [{"nearest_O_Å": 2.425, "its_metals": "Zn at 1.66 Å (3 O), Zn at 1.95 Å (4 O)", "Bader_charge_e": -0.45}]}, "end_over_the_start_eV": {"r²SCAN": 0.55, "HSE06": 0.54, "DD-PBE0": 0.57, "HISS": 0.66, "HSE06, relaxed": 0.53}, "barrier_eV": {"r²SCAN": 0.84, "HSE06": 0.82, "DD-PBE0": 0.83, "HISS": 0.9, "HSE06, relaxed": 0.82}, "barrier's_range_across_methods": {"eV": 0.08, "percent_of_their_mean": 9}, "zero-point_change_eV": -0.05, "rates": {"100 °C": {"prefactor_THz": 97.0, "log10_of_the_rate_per_second": {"r²SCAN": 2.6, "HSE06": 2.9, "DD-PBE0": 2.7, "HISS": 1.9, "HSE06, relaxed": 2.9}, "range_in_decades": 1.0, "H's_rate_over_D's": 1.3}, "250 °C": {"prefactor_THz": 73.0, "log10_of_the_rate_per_second": {"r²SCAN": 5.8, "HSE06": 6.0, "DD-PBE0": 5.8, "HISS": 5.2, "HSE06, relaxed": 5.9}, "range_in_decades": 0.7, "H's_rate_over_D's": 1.2}, "400 °C": {"prefactor_THz": 64.0, "log10_of_the_rate_per_second": {"r²SCAN": 7.5, "HSE06": 7.7, "DD-PBE0": 7.6, "HISS": 7.1, "HSE06, relaxed": 7.6}, "range_in_decades": 0.6, "H's_rate_over_D's": 1.2}}}, {"hop": "H moves among the metals", "saddles_on_the_way": 1, "H_moves_Å": [4.57], "film's_change": {"furthest_move": "O by 1.18 Å", "move_over_0.5_Å": "4 O and 1 Zn", "bonds_broken": "1 In–O and 1 Zn–O", "bonds_made": "4 Zn–O"}, "saddle": {"its_unstable_mode_moves_most": "O", "hydrogen": [{"nearest_O_Å": 2.425, "its_metals": "Zn at 1.79 Å (4 O), Ga at 1.80 Å (4 O)", "Bader_charge_e": -0.5}], "moving_O's_metals": "Zn at 1.94 Å (5 O), Zn at 1.97 Å (4 O), In at 2.12 Å (6 O)", "atoms_within_3.5_Å_of_the_moving_O_xyz": "O 0.00 0.00 0.00; Zn 0.39 -1.65 -0.94; Zn 0.84 1.55 -0.87; In -1.18 0.60 1.65; Ga 1.71 -0.89 1.96; In -2.19 0.20 -1.69; O -0.89 1.94 -1.84; O -0.02 -0.85 2.76; O -0.66 -0.68 -2.78; O 1.52 -2.46 0.89; H 1.68 0.85 2.43; O -3.02 0.99 0.12; O -0.42 2.52 1.91; O 1.92 1.03 -2.45; O 3.25 -0.47 0.97; Zn 1.48 2.55 1.88", "imaginary_wavenumber_cm⁻¹": 54}, "end": {"hydrogen_is": "H on metal", "hydrogen": [{"nearest_O_Å": 2.51, "its_metals": "In at 1.94 Å (5 O), In at 2.01 Å (4 O)", "Bader_charge_e": -0.45}]}, "end_over_the_start_eV": {"r²SCAN": 0.4, "HSE06": 0.39, "DD-PBE0": 0.4, "HISS": 0.5, "HSE06, relaxed": 0.39}, "barrier_eV": {"r²SCAN": 1.09, "HSE06": 1.13, "DD-PBE0": 1.16, "HISS": 1.32, "HSE06, relaxed": 1.13}, "barrier's_range_across_methods": {"eV": 0.24, "percent_of_their_mean": 20}, "zero-point_change_eV": -0.08, "rates": {"100 °C": {"prefactor_THz": 120.0, "log10_of_the_rate_per_second": {"r²SCAN": -0.7, "HSE06": -1.2, "DD-PBE0": -1.7, "HISS": -3.8, "HSE06, relaxed": -1.2}, "range_in_decades": 3.2, "H's_rate_over_D's": 1.1}, "250 °C": {"prefactor_THz": 78.0, "log10_of_the_rate_per_second": {"r²SCAN": 3.4, "HSE06": 3.0, "DD-PBE0": 2.7, "HISS": 1.1, "HSE06, relaxed": 3.0}, "range_in_decades": 2.3, "H's_rate_over_D's": 1.1}, "400 °C": {"prefactor_THz": 66.0, "log10_of_the_rate_per_second": {"r²SCAN": 5.7, "HSE06": 5.4, "DD-PBE0": 5.1, "HISS": 3.9, "HSE06, relaxed": 5.4}, "range_in_decades": 1.8, "H's_rate_over_D's": 1.1}}}]}], "note_on_the_runs": "A run of rough relaxations has up to four, with the time of all and the steps of the longest.", "run_times": ["rough r²SCAN relaxations of a search, in our DFT code, 15 runs (169 atoms): 115 to 594 s each on 8 vCPUs (AMD EPYC).", "rough r²SCAN bands, with their saddles and descents, in our DFT code, 67 runs (169 atoms): 133 to 2,623 s each on 8 vCPUs (AMD EPYC).", "r²SCAN saddle search and single point, in our DFT code, 6 runs (169 atoms): 258 to 479 s each on 8 vCPUs (AMD EPYC).", "single points in HSE06, DD-PBE0, HISS, with the search for lower states, in our DFT code, 10 runs (169 atoms): 39 to 49 s each on one H200.", "HSE06 saddle search and single point, in our DFT code, 5 runs (169 atoms): 29 to 67 s each on one H200.", "r²SCAN relaxation and single point, in our DFT code, 5 runs (169 atoms): 236 to 305 s each on 8 vCPUs (AMD EPYC).", "HSE06 relaxation and single point, in our DFT code, 5 runs (169 atoms): 21 to 28 s each on one H200.", "the whole cell's rough r²SCAN force constants, by finite differences, in our DFT code, 7 runs (169 atoms): 172 to 222 s each on one H200.", "the whole cell's rough r²SCAN force constants, by finite differences, in our DFT code (169 atoms): 232 s on one H100.", "single points in r²SCAN, HSE06, DD-PBE0, HISS, with the search for lower states, in our DFT code, 2 runs (169 atoms): 61 to 65 s each on one H100."]}